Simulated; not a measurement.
{"title": "Br* + H* → HBr(g), at two neighbouring top atoms (Si–Br and Si–H) on otherwise H-covered Si(111)", "sort": "recombinative desorption", "process": "epitaxy on Si from the vapour, or its doping, pretreatment or contamination", "equation": "Br* + H* → HBr(g)", "surface": "H-covered Si(111): unreconstructed. Each dangling bond bears H, except at the reacting site. The site is two neighbouring top atoms (Si and Si), of which the first bears Br and the second H. In the equation, * marks a group on the surface.", "series": [{"series": "recombinative desorption, as the reaction changes (crystal: Si; face: (111); cover of the other sites: H; site: two neighbouring top atoms)", "what_changes": "the reaction", "here": "Br* + H* → HBr(g), at two neighbouring top atoms (Si–Br and Si–H)"}, {"series": "recombinative desorption, as the face changes (reaction: Br* + H* → HBr(g); crystal: Si; cover of the other sites: H)", "what_changes": "the face", "here": "(111), at two neighbouring top atoms (Si–Br and Si–H)"}, {"series": "recombinative desorption, as the crystal changes (reaction: Br* + H* → HBr(g); face: (111); cover of the other sites: H; site: two neighbouring top atoms)", "what_changes": "the crystal", "here": "Si, at two neighbouring top atoms (Si–Br and Si–H)"}, {"series": "recombinative desorption, as the site's atoms change (reaction: Br* + H* → HBr(g); crystal: Si; face: (111); cover of the other sites: H; site: two neighbouring top atoms)", "what_changes": "the site's atoms", "here": "at two neighbouring top atoms (Si–Br and Si–H)"}], "method": {"slab": "The slab has 8 atomic layers, and was built at the bulk's r²SCAN+rVV10 lattice constants. Its lowest two layers are held, as is the underside's ending of H. The top's reconstruction and cover were chosen, and weren't tested against others. For this record DFT relaxed all but the 27 held atoms of the slab's 90 (Si₇₂H₁₇Br), in a periodic cell of 11.53 by 11.53 Å at 120° (1.15 nm²) that is 27.5 Å high. Any DFT that went into making the slab beforehand, as for its lattice constants, was done in our DFT code, another plane-wave PAW code.", "dft": "Plane-wave PAW DFT in VASP 6.6.1, with a cutoff of 500 eV, a 2×2 mesh of k-points shifted from Γ by 0.5 and 0.5 of a step, Gaussian smearing of 0.02 eV and a dipole correction. Each gas is one molecule in a box, at the same cutoff. The PAW datasets are VASP's Br_GW, H_GW and Si, whose projectors are applied in real space on slabs. Structures were converged on r²SCAN+rVV10's own forces, to 0.03 eV/Å unless a doubt says otherwise, by our optimiser, in which a learned potential only chooses the next point. Each energy is then a single point from a fresh start, with its total moment held at a whole number. Where a closed shell on a slab had orbitals that polarise easily, or a narrow gap, a start with opposed moments was tried too, and a triplet if that won, if the gap was narrow or, in r²SCAN+rVV10, if one atom had filled and empty levels close together. A molecule with a small gap was tried at other total moments. Other methods began from r²SCAN+rVV10's moments, and on a slab kept an open shell's total. The lowest state is given, and that search can miss a lower one. The values in HSE06-D3(BJ), rev-vdW-DF2 and RPBE are such single points on r²SCAN+rVV10's structures, and not those methods' own minima or saddles. RPBE has no dispersion term, so can put a state that dispersion binds, as it does a large adsorbed molecule, far too high. Short launches in RPBE start each run, seed its spins, and print the charges of r²SCAN+rVV10's orbitals, which they then hold still. Their energies and forces, of which VASP can warn, aren't used.", "search": "Paths were searched with the potential PET-MAD (PET-MAD-S 1.6, learned from r²SCAN without spin), with D3(BJ) added. From 1 choice of reacting atoms it relaxed 95 poses with the bonds half made, tried to climb from 3 of them to saddles, and drove the bonds from 10 other starts, and found 10 paths, repeats included. One of the lowest paths was then tried in DFT. Each saddle has a negative curvature in DFT, and was followed down on both sides. A lower path, or another reaction altogether, may exist.", "zero_point_terms": "They are harmonic, from the vibrations of 9 atoms at and around the reacting bonds, with all the others held. Each is for r²SCAN+rVV10's own states, and needn't suit a method whose value is between others. DFT's are from central differences of 0.03 Å, which soften the turning of an X–H, so that a free H₂'s or HF's reads up to about 200i cm⁻¹. "}, "known_errors": ["This sort of step missed our check against measurements. Against 6 measured barriers to the desorption of H₂ from Si, Ge and diamond, and of HCl and HBr from Ge, with zero-point terms added and the lowest of our mechanisms for each, r²SCAN+rVV10 was off by 0.33 eV on average (15% of their mean size), and too high in 4. On the same structures the error was 0.34 eV (15%) in HSE06-D3(BJ), 0.43 eV (19%) in rev-vdW-DF2, 0.49 eV (21%) in RPBE. Of 8 differences over 0.3 eV between those cases, r²SCAN+rVV10 had the right sign in 8, and was off by 0.63 eV (39%) on average. Most of the references rest on desorption peaks with an assumed prefactor, and are uncertain by about 15%. The largest misses, on diamond, are each for one mechanism. These checks, and any counts of repeated searches, are from calculations in our DFT code, another code. On our DFT code's structures for 81 cases, VASP's barriers and energies differed from that code's by a mean 0.016 eV in r²SCAN+rVV10 (1.4% of their mean size), by 0.009 eV or less in HSE06-D3(BJ) and RPBE (under 1%), and by 0.031 eV in rev-vdW-DF2 (3%). In the 38 quickest of 64 cases that were repeated whole, r²SCAN+rVV10's values differed by a median 0.013 eV (1%). But three of those searches ended with another path or site, and had values up to fourfold, or 1.5 eV, apart.", "In 94 random steps of this kind, a second search with two to four times the tries found a path more than 0.1 eV lower, or one with no barrier, in 6, where barriers averaged 1.0 eV. Six slower ones hadn't ended, and neither search can find a mechanism that wasn't among its routes.", "In our DFT code, a finer k-mesh moved barriers and reaction energies by under 0.01 eV on average (under 1%), and by 0.17 eV at most.", "Energies are electronic ones, extrapolated to no smearing, with no zero-point, thermal or entropy terms and no spin–orbit coupling. They hold for this slab and coverage, and the slab's size wasn't varied for this case."], "reacting_bonds": {"site_and_mechanism": "the two groups join and leave", "bonds_to_form": ["Br90–H89"], "bonds_to_break": ["Si1–H89"], "bonds_free_to_break_or_stay": ["Si5–Br90"]}, "outcome": "One saddle was found on the path. The path's end lies 0.11 eV above the saddle, so the whole step needs more than its barrier. The path's largest rise is from the surface before the step to the products apart.", "values": [{"quantity": "barrier, for a part of the step", "definition": "The energy of the saddle less that of the surface before the step.", "eV": {"r²SCAN+rVV10": 2.99, "HSE06-D3(BJ)": 3.09, "rev-vdW-DF2": 2.82, "RPBE": 2.76}, "agreement": "The slab's 3 methods with dispersion span 0.27 eV, or 9% of r²SCAN+rVV10's value.", "zero_point_term_to_add_eV": {"r²SCAN+rVV10": -0.15}}, {"quantity": "largest rise", "definition": "Each method's own largest rise from one state to a later one, between the reactants and the products, among the states that it calculated. In r²SCAN+rVV10 it's from the surface before the step to the products apart.", "eV": {"r²SCAN+rVV10": 3.29, "HSE06-D3(BJ)": 3.31, "rev-vdW-DF2": 3.28, "RPBE": 2.88}, "agreement": "The slab's 3 methods with dispersion span 0.03 eV, or 1% of r²SCAN+rVV10's value.", "zero_point_term_to_add_eV": {"r²SCAN+rVV10": -0.08}}, {"quantity": "reaction energy", "definition": "The energy of the products apart less that of the surface before the step. It's negative where the step releases energy. The surface after is the lowest of 3 relaxed forms.", "eV": {"r²SCAN+rVV10": 3.29, "HSE06-D3(BJ)": 3.31, "rev-vdW-DF2": 3.28, "RPBE": 2.81}, "agreement": "The slab's 3 methods with dispersion agree on the sign, and span 0.03 eV, or 1% of r²SCAN+rVV10's value. RPBE, without dispersion, has the same sign as r²SCAN+rVV10.", "zero_point_term_to_add_eV": {"r²SCAN+rVV10": -0.08}}, {"quantity": "reaction energy before anything leaves", "definition": "The energy of the path's end less that of the surface before the step.", "eV": {"r²SCAN+rVV10": 3.1, "HSE06-D3(BJ)": 3.05, "rev-vdW-DF2": 3.05, "RPBE": 2.88}, "agreement": "The slab's 3 methods with dispersion agree on the sign, and span 0.05 eV, or 2% of r²SCAN+rVV10's value. RPBE, without dispersion, has the same sign as r²SCAN+rVV10.", "zero_point_term_to_add_eV": {"r²SCAN+rVV10": -0.07}}, {"quantity": "desorption energy of what leaves", "definition": "The energy of the products apart less that of the path's end. It includes the surface's relaxation afterwards, and no barrier to it was searched for.", "eV": {"r²SCAN+rVV10": 0.19, "HSE06-D3(BJ)": 0.25, "rev-vdW-DF2": 0.23, "RPBE": -0.07}, "agreement": "The slab's 3 methods with dispersion agree on the sign, and span 0.06 eV, or 32% of r²SCAN+rVV10's value. RPBE, without dispersion, has the opposite sign to r²SCAN+rVV10.", "zero_point_term_to_add_eV": {"r²SCAN+rVV10": -0.01}}], "notes": ["Where two minima follow each other on the path, the saddle between them wasn't located. They can differ in conformation or in bonding.", "No rate is given, since the barrier or the vibrations that were calculated don't support one.", "HSE06-D3(BJ)'s values, and any that build on them, are less sure for the saddle, where r²SCAN+rVV10's gap is under 0.3 eV, since exact exchange on so few k-points can open a false gap.", "HSE06-D3(BJ)'s exact exchange is on VASP's coarser grid (PRECFOCK = Fast). "], "states": {"about": "All of these are r²SCAN+rVV10's, unless a key names another method. An atom's number is its place in the cell, and a bonded neighbour is any atom within about 1.3 times the sum of the covalent radii, which at a saddle can be a mere contact. Energies count from the surface before the step, with any arriving gas far away. An imaginary wavenumber is from DFT's curvature along a direction that the optimiser's model gave, so its size is roughly a lower limit. Stiff vibrations are the harmonic ones above 1300 cm⁻¹, of the atoms around the reacting bonds alone. An atom's moment is that within its Voronoi cell. A slab's gap and edges are those of the whole thin slab at its k-points, surface states and underside included, so they aren't the material's own. Those points omit Γ, so they can overstate even the slab's gap, and serve only to compare states. Where a molecule has no bound empty level, its LUMO is a state of its box. The dipole is the whole cell's, and is positive where its positive end is on top. Bader's charges are left out where their basins were doubtful, and on a slab with covalent bonds between like atoms, where their signs can mislead. Hirshfeld's are on another scale, and are usually several times smaller. ", "in_order": [{"state": "the surface before the step", "is": "a minimum", "energy_eV": 0.0, "lengths_Å": {"Br90–H89": 3.92, "Si1–H89": 1.49, "Si5–Br90": 2.26}, "stiff_vibrations_per_cm": [2154], "bonded_neighbours_Å": {"Si1": "H89 1.49, Si13 2.35, Si10 2.35, Si14 2.35", "Si5": "Br90 2.26, Si18 2.34, Si14 2.34, Si17 2.34", "H89": "Si1 1.49", "Br90": "Si5 2.26"}, "hirshfeld_charges_e": {"Si1": 0.06, "Si5": 0.07, "H89": -0.07, "Br90": -0.08}, "gap_eV": {"r²SCAN+rVV10": 1.26, "HSE06-D3(BJ)": 1.68}, "band_edges_from_the_vacuum_eV": {"r²SCAN+rVV10": {"highest_filled": -5.2, "lowest_empty": -3.94}, "HSE06-D3(BJ)": {"highest_filled": -5.45, "lowest_empty": -3.77}}, "dipole_e_Å": -0.13}, {"state": "the path's start", "is": "a minimum", "energy_eV": 0.0, "lengths_Å": {"Br90–H89": 3.91, "Si1–H89": 1.49, "Si5–Br90": 2.26}}, {"state": "the saddle", "is": "a saddle", "energy_eV": 2.99, "lengths_Å": {"Br90–H89": 1.72, "Si1–H89": 1.72, "Si5–Br90": 3.81}, "angles_deg": {"Si1–H89–Br90": 157, "Si5–Br90–H89": 75}, "imaginary_wavenumber_per_cm": 461, "bonded_neighbours_Å": {"Si1": "H89 1.72, Si14 2.32, Si13 2.34, Si10 2.34", "Si5": "Si14 2.31, Si17 2.32, Si18 2.33", "H89": "Si1 1.72, Br90 1.72", "Br90": "H89 1.72"}, "hirshfeld_charges_e": {"Si1": 0.04, "Si5": 0.05, "H89": -0.03, "Br90": -0.16}, "moments_muB": {"cell": 0.0, "Si5": 0.54, "Br90": -0.25, "Si1": -0.17, "H89": -0.13}, "gap_eV": {"r²SCAN+rVV10": 0.3, "HSE06-D3(BJ)": 0.57}, "dipole_e_Å": -0.43}, {"state": "intermediate 1", "is": "a minimum", "energy_eV": 2.97, "lengths_Å": {"Br90–H89": 1.54, "Si1–H89": 1.95, "Si5–Br90": 4.05}}, {"state": "the path's end", "is": "a minimum", "energy_eV": 3.1, "lengths_Å": {"Br90–H89": 1.43, "Si1–H89": 4.85, "Si5–Br90": 3.91}, "stiff_vibrations_per_cm": [2572], "bonded_neighbours_Å": {"Si1": "Si10 2.32, Si14 2.32, Si13 2.33", "Si5": "Si18 2.32, Si14 2.32, Si17 2.33", "H89": "Br90 1.43", "Br90": "H89 1.43"}, "hirshfeld_charges_e": {"Si1": 0.01, "Si5": 0.01, "H89": 0.08, "Br90": -0.04}, "moments_muB": {"cell": 0.0, "Si5": 0.64, "Si1": -0.62}, "gap_eV": {"r²SCAN+rVV10": 1.02, "HSE06-D3(BJ)": 1.4}, "dipole_e_Å": 0.1}, {"state": "the surface after the step", "is": "a minimum", "bonded_neighbours_Å": {"Si1": "Si10 2.33, Si14 2.33, Si13 2.33", "Si5": "Si14 2.33, Si18 2.33, Si17 2.33"}, "hirshfeld_charges_e": {"Si1": 0.01, "Si5": 0.02}, "moments_muB": {"cell": 0.0, "Si1": -0.66, "Si5": 0.66}, "gap_eV": {"r²SCAN+rVV10": 1.05, "HSE06-D3(BJ)": 1.45}, "band_edges_from_the_vacuum_eV": {"r²SCAN+rVV10": {"highest_filled": -5.04, "lowest_empty": -3.99}, "HSE06-D3(BJ)": {"highest_filled": -5.27, "lowest_empty": -3.82}}, "dipole_e_Å": -0.03}, {"state": "the leaving gas", "is": "a molecule of HBr", "lengths_Å": {"Br90–H89": 1.42}, "stiff_vibrations_per_cm": [2646], "bonded_neighbours_Å": {"H89": "Br90 1.42", "Br90": "H89 1.42"}, "hirshfeld_charges_e": {"H89": 0.09, "Br90": -0.09}, "homo_lumo_gap_eV": {"r²SCAN+rVV10": 6.78, "HSE06-D3(BJ)": 7.31}}]}, "structures": {"about": "Positions in Å of the reacting groups and the atoms that hold them, with the vacuum along +z. The slab is periodic in its plane, so two bonded atoms may be printed a cell apart. The minima and saddles are r²SCAN+rVV10's.", "the path's start": "Si1 0.00 2.22 17.66; Si5 1.92 5.55 17.60; Si10 0.00 0.00 16.90; Si13 -1.92 3.33 16.90; Si14 1.92 3.32 16.89; Si17 -0.01 6.67 16.89; Si18 3.86 6.66 16.89; H89 0.00 2.22 19.15; Br90 1.91 5.56 19.86", "the saddle": "Si1 0.02 2.22 17.58; Si5 1.92 5.52 17.51; Si10 0.01 -0.02 16.91; Si13 -1.92 3.33 16.89; Si14 1.94 3.30 16.86; Si17 -0.01 6.66 16.91; Si18 3.86 6.65 16.91; H89 0.21 2.67 19.23; Br90 0.52 3.71 20.55", "the path's end": "Si1 0.00 2.21 17.56; Si5 1.94 5.55 17.59; Si10 0.01 -0.02 16.89; Si13 -1.93 3.33 16.90; Si14 1.93 3.33 16.92; Si17 0.00 6.66 16.91; Si18 3.86 6.66 16.89; H89 0.95 4.69 21.63; Br90 0.53 3.67 20.71"}, "run_times": ["relaxations with the learned potential PET-MAD and D3(BJ) (90 atoms): 26 s on 8 vCPUs (AMD EPYC).", "search for the step's paths with the learned potential PET-MAD and D3(BJ) (90 atoms): 1,558 s on 16 vCPUs (AMD EPYC).", "r²SCAN+rVV10 relaxation in VASP, with the learned potential PET-MAD choosing the steps, 6 runs (88 to 90 atoms): 331 to 3,641 s each on 32 vCPUs (AMD EPYC, Intel Xeon).", "r²SCAN+rVV10 single point in VASP, after a rough start in RPBE, 11 runs (88 to 90 atoms): 585 to 6,810 s each on 32 vCPUs (AMD EPYC, Intel Xeon).", "r²SCAN+rVV10 search for saddles and their ends in VASP, with the learned potential PET-MAD choosing the steps (90 atoms): 42,872 s on 32 vCPUs (AMD EPYC).", "r²SCAN+rVV10 relaxation of a molecule in VASP, with the learned potential PET-MAD choosing the steps (2 atoms): 71 s on 8 vCPUs (AMD EPYC).", "r²SCAN+rVV10 single point of a molecule in VASP, after a rough start in RPBE (2 atoms): 128 s on 8 vCPUs (AMD EPYC).", "rev-vdW-DF2 single point of a molecule in VASP, after a rough start in RPBE (2 atoms): 39 s on 8 vCPUs (AMD EPYC).", "RPBE single point of a molecule in VASP, after a rough start in RPBE (2 atoms): 19 s on 8 vCPUs (AMD EPYC).", "HSE06-D3(BJ) single point of a molecule in VASP, after a rough start in RPBE (2 atoms): 34 s on 8 vCPUs (Intel Xeon).", "rev-vdW-DF2 single point in VASP, after a rough start in RPBE (90 atoms): 313 s on 16 vCPUs (AMD EPYC).", "RPBE single point in VASP, after a rough start in RPBE (90 atoms): 243 s on 16 vCPUs (Intel Xeon).", "HSE06-D3(BJ) single point in VASP, after a rough start in RPBE, 4 runs (88 to 90 atoms): 695 to 13,930 s each on 32 vCPUs (AMD EPYC, Intel Xeon).", "rev-vdW-DF2 single point in VASP, after a rough start in RPBE, 3 runs (88 to 90 atoms): 335 to 356 s each on 32 vCPUs (AMD EPYC).", "RPBE single point in VASP, after a rough start in RPBE, 3 runs (88 to 90 atoms): 261 to 318 s each on 32 vCPUs (AMD EPYC, Intel Xeon).", "r²SCAN+rVV10 force constants by finite differences in VASP, 4 runs (88 to 90 atoms): 3,454 to 13,122 s each on 32 vCPUs (AMD EPYC, Intel Xeon).", "r²SCAN+rVV10 force constants by finite differences in VASP (2 atoms): 451 s on 8 vCPUs (Intel Xeon)."]}